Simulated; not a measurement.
{"formula": "ZnBeGe2N4", "space_group": "I-4", "property": "point defect", "of": {"defect": "Li on Zn's site"}, "method": {"name": "HSE06 supercell at one k-point, with the atoms held where r²SCAN left them after a search in PBEsol, and corrected for its size", "program": "VASP 6.6.1, with our DFT code for the band gap and the permittivities, and pydefect 0.10.1 for the correction", "known_error": "Only two deep acceptors' levels were checked, which were 0.06 and 0.13 eV deeper than measured; it binds localised holes less deeply than our study in r²SCAN, by up to 2 eV in the widest gaps."}, "notes": ["Charges from +1 to −1 were calculated, in a supercell of 80 atoms whose images lie 9.7 Å apart. There, at one mean-value k-point, away from Γ, VASP relaxed seven defect structures with PBEsol, and then, with r²SCAN, the best at each charge that the defect held. A relaxation stops, often at its first step in the second functional, once it is predicted to gain under 4 meV more in the first or 8 meV in the second, and that gain is counted. One that runs out of steps may have up to 50 meV left. The size correction (after Kumagai and Oba) uses a static permittivity of 9.7 to 9.8 by axis.", "Only the nearest neighbours are listed, so longer bonds may be left out.", "The remaining notes are on the crystal's structure and ground state.", "The gap in r²SCAN is typically 20 to 30% too narrow, by our tests."], "caution": "Some of these results are doubtful; see the notes after them.", "values": {"host_band_gap_eV": 3.83, "stable_charges": [0, -1], "further_charges_may_be_stable": true, "transition_levels": [{"charges": "0/-1", "above_valence_band_eV": 0.47, "below_conduction_band_eV": 3.36}]}, "structure": {"cell": {"a": 4.352, "c": 8.648}, "sites": [["Zn", "2a", 0, 0, 0], ["Be", "2c", 0, 0.5, 0.25], ["Ge", "2b", 0, 0, 0.5], ["Ge", "2d", 0, 0.5, 0.75], ["N", "8g", 0.2286, 0.2429, 0.3658]], "relaxed_in": "r²SCAN", "starting_structure": "a calculated one from the Open Quantum Materials Database"}, "ground_state": {"method": "r²SCAN", "program": "our DFT code", "energy_above_hull_meV_per_atom": 38, "magnetic_order": "none"}, "notes_on_the_results": {"notes": ["VASP then ran HSE06 on two of the defect's structures and on the perfect cell, with the atoms held. Those are the states that were stable in r²SCAN or might become so, and the hybrid hasn't tested any other charge. The valence-band top is the perfect cell's highest level, moved by r²SCAN's step from its k-point to the true top, and the gap of 3.8 eV is HSE06's by our DFT code.", "As the Fermi level rises through the gap, the defect's charge goes from 0 to −1. (0/−1) lies 0.47 eV above the valence-band top and 3.36 eV below the conduction-band bottom. No positive state was found to be stable in the gap (but no starting structure put a second hole into the first one's distortion).", "Counting from the valence-band top, the study from r²SCAN's energies, in the same gap, has (0/−1) at 0.63 eV. That study's energy at a charge of 0 isn't plain r²SCAN's, whose self-interaction tends to spread a carrier. The trapped hole's energy is taken from its orbital, as calculated in the same structure without that carrier.", "At a charge of −1, it has 4 N at 1.98 Å, where Zn had 4 N at 2.00 Å. At a charge of 0, with one unpaired electron and 56% of the atoms' spin on one N, it has 4 N at 1.94 to 2.19 Å, where Zn had 4 N at 2.00 Å.", "With self-interaction taken out, the study in r²SCAN traps a hole 0.63 eV from the valence-band top, at a charge of 0. Methods can differ by half an eV or more on such a carrier, even on one structure.", "HSE06 often makes so wide a gap too narrow, by a few tenths of an eV or, in the widest, by over 2 eV, so levels may lie further from one edge or both than is given, and one just inside the true gap may be missed."]}, "run_times": {"this_property": ["Our DFT code, r²SCAN single point (8 atoms, 128 k-points): 4 s on 4 vCPUs (AMD EPYC 9R45).", "Our DFT code, HSE06 single point (8 atoms, 128 k-points): 15 s on 16 vCPUs (AMD EPYC).", "Our DFT code, r²SCAN single point with band energies (8 atoms, 245 k-points, bands at 4 k-points): 8 s on 4 vCPUs (AMD EPYC).", "Our DFT code, r²SCAN DFPT Γ-point phonons, permittivity and Born charges with their ground state (8 atoms, 6×6×6 k-mesh, further k-points of its own for the field's response): 18 s on 16 vCPUs (AMD EPYC).", "pydefect, finite-size charge corrections, 10 runs: 2 to 3 s each on 4 vCPUs (AMD EPYC), summing to 21 s.", "Its runs, timed or not, include those on the perfect crystal, and the semilocal search for the defect's structures."]}}